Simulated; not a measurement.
{"formula": "Rb2CuCl4", "space_group": "Cmce", "property": "relaxed structure and ground state", "method": {"name": "HSEsol", "program": "dft", "in_general": "The crystal is relaxed with density functional theory in a plane-wave PAW code, using HSEsol, a hybrid of PBEsol with a quarter of exact exchange at short range, with spin. DFT starts from a learned potential's guess (PET-MAD or PET-OMat) where that lies near the starting structure, and from the starting structure too where the guess goes far. A few collinear magnetic orders are tried wherever a moment survives, and the relaxation keeps the starting symmetry unless such an order lowers it. All this is at 0 K, for perfectly ordered crystals, without zero-point energy, spin–orbit coupling, a Hubbard U or long-range dispersion forces. Here r²SCAN relaxes each crystal first and searches its magnetic orders. HSEsol then relaxes it again on a coarser k-mesh, and its energy is corrected to the usual mesh by the change that r²SCAN shows between the two. In HSE06, where we tested it, that leaves an error of about 2 meV per atom in an insulator, and up to 20 in a metal. Where both functionals give a crystal no moments and a gap of over 0.15 eV, and r²SCAN shows that the coarser mesh displaces its structure, that is corrected in the same way.", "caveats": ["HSEsol keeps HSE06's screening length, which HSE06's authors chose partly by its agreement with 13 solids' measured band gaps, and this crystal may have been among them."]}, "values": {"volume_Å3_per_atom": 27.93, "density_g_per_cm3": 3.2, "formation_energy_eV_per_atom": -1.537, "band_gap_eV": 2.49, "least_direct_gap_eV": 3.16, "magnetic_order": "ferromagnetic", "net_spin_moment_μB_per_formula_unit": 1.0, "largest_atomic_spin_moment_μB": 0.64}, "structure": {"cell": {"a": 15.441, "b": 7.116, "c": 7.116}, "sites": [["Rb", "8d", 0.3617, 0, 0], ["Cu", "4a", 0, 0, 0], ["Cl", "8d", 0.1504, 0, 0], ["Cl", "8f", 0, 0.2235, 0.2234]], "relaxed_in": "HSEsol", "starting_structure": "a measured one from the Crystallography Open Database", "before_relaxation": {"space_group": "Cmce", "cell": {"a": 15.534, "b": 7.197, "c": 7.187}, "sites": [["Rb", "8d", 0.3584, 0, 0], ["Cu", "4a", 0, 0, 0], ["Cl", "8d", 0.1496, 0, 0], ["Cl", "8f", 0, 0.234, 0.232]]}}, "measured": ["Measured at an unlisted temperature: a = 15.534 Å, b = 7.197 Å and c = 7.187 Å (Witteveen et al., Materials Research Bulletin 9, 345, 1974; COD 1528214). The relaxed volume is 2.7% smaller. In the measured cell, the relaxed fractional coordinates put every atom within 0.10 Å of its measured place."], "notes_on_the_results": {"notes": ["Relaxed Rb₂CuCl₄: space group Cmce, 14 atoms in the primitive cell, 27.93 Å³ per atom, 3.20 g/cm³", "Neighbours: Rb has 9 Cl (1 at 3.26, 4 at 3.31 and 4 at 3.56 Å). Cu has 6 Cl (2 at 2.25, 2 at 2.32 and 2 at 2.78 Å) [CuCl₆ octahedron, uneven bonds]. Cl1 has 1 Cu at 2.32 Å and 5 Rb (1 at 3.26 and 4 at 3.56 Å). Cl2 has 2 Cu at 2.25 and 2.78 Å (180° apart) and 4 Rb at 3.31 Å.", "Formation energy: −1.537 eV per atom, from bcc Rb (space group Im-3m), fcc Cu (space group Fm-3m) and Cl₂ molecules.", "Magnetism: undecided, since HSEsol can't rank its best parallel and opposed orders. The results here are for the one that is ferromagnetic, with a net moment of 1.00 μB per formula unit (μ₀M = 0.060 T). The pairs that Cl bridges at over 140° are Cu–Cl–Cu at 5.03 Å (180°). The moments within atomic spheres, whose radii are about 0.4 of each atom's shortest bond and so grow with it, are Cu 0.64, Cl1 0.08, Cl2 0.07 μB. r²SCAN searched the magnetic orders from nine collinear starts, and its best with opposed spins was then relaxed in HSEsol, as were parallel spins. In HSEsol it lies 0.1 meV per Cu below them, which is too little to rank them. In r²SCAN itself, the best order with opposed spins lies 0.2 meV per Cu below parallel spins.", "r²SCAN had relaxed the crystal to 28.59 Å³ per atom.", "Band gap (HSEsol): 2.49 eV, from the top of the valence bands at the zone-boundary point k = (1, 0, 0) in the majority spin to the bottom of the conduction bands at a point near k = (0, 0.53, 0) in the other. The least direct gap within one spin is 3.16 eV, at a point near k = (0, 0.17, 0.33). On this structure r²SCAN's gap is 0.86 eV, and its least direct gap within one spin is 1.43 eV. Here k is in the reciprocal axes of the conventional cell."]}, "run_times": {"this_calculation": ["r²SCAN single point, 8 runs: from 6 s (14 atoms, 36 k-points, light settings) to 18 s (14 atoms, 48 k-points, spin-polarised, light settings) on 4 vCPUs (AMD EPYC), summing to 1.8 min.", "r²SCAN single point, 11 runs (spin-polarised): from 8 s (28 atoms, 18 k-points, light settings) to 19 s (28 atoms, 60 k-points) on 16 vCPUs, summing to 2.2 min.", "r²SCAN relaxation (14 atoms, 75 k-points, spin-polarised, 8 steps): 25 s on 16 vCPUs (Intel Xeon).", "HSEsol single point, 2 runs (14 atoms, 24 k-points, spin-polarised): 2.2 to 2.5 min each on 16 vCPUs (AMD EPYC).", "HSEsol single point, 2 runs (28 atoms, 12 k-points, spin-polarised): 4.0 to 4.7 min each on 32 vCPUs.", "PBEsol+U single point, 4 runs (spin-polarised): from 6 s (14 atoms, 6 k-points) to 14 s (28 atoms, 4 k-points) on 4 vCPUs, summing to 36 s.", "PBEsol+U search for the lowest filling of the orbitals, 2 runs (spin-polarised, light settings): 10 s (28 atoms, 4 k-points) and 41 s (14 atoms, 6 k-points) on 4 vCPUs.", "HSEsol relaxation (28 atoms, 12 k-points, spin-polarised, 4 steps): 9.1 min on 32 vCPUs (AMD EPYC).", "HSEsol relaxation (14 atoms, 24 k-points, spin-polarised, 4 steps): 7.1 min on 16 vCPUs (AMD EPYC).", "r²SCAN single point with band energies, 5 runs (14 atoms, 120 k-points, spin-polarised): from 10 s (bands at 7 k-points) to 39 s (bands at 64 k-points) on 16 vCPUs, summing to 88 s.", "HSEsol single point with band energies (14 atoms, 3×3×3 k-mesh, bands at 7 k-points, spin-polarised): 7.7 min on 16 vCPUs (Intel Xeon).", "Together these used 16 vCPU-hours."]}}